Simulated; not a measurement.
{"formula": "SmN", "space_group": "Fm-3m", "property": "orbital make-up of the electronic states", "method": {"name": "r²SCAN, with Löwdin's projections of the states", "program": "our DFT code", "known_error": "In our tests on 61 crystals, our DFT code and VASP agreed within 0.05 eV on a centre and 1 point on a share nine times in ten, but another choice of orbitals often changes a share by 10 to 60% of itself, and typically moves a centre by 0.1 eV, or by 0.3 for an early metal's d and 0.7 for a metal's p."}, "notes": ["Our DFT code projects the states on free atoms' orbitals, made orthogonal by Löwdin's method, and our own script averages over energy, so counts and shares are approximate.", "A shell's centre is the mean energy of the middle 80% of its filled states, over all its element's atoms, and its marks are the means around their 10% and 90% points. Its count includes its share of the bonds, so a formally empty shell has one too.", "What a shell has below the lowest energy that is counted, as in the 2s bands of N, O and F, is left out, so its count can be short.", "Energies are from the valence-band top, and states are counted down to −12 eV. A shell may have gaps between its marks, so its centre is a mean and needn't be a level. Weight in a distant band can pull a mark far out, and the centre too.", "The shares of the highest filled and the lowest empty state are means over any states that are degenerate with them. Those within 0.3 eV can differ, since a flatter band nearby can outweigh that state.", "The rest of the states lies in shells that aren't named, such as most elements' outer s, or in no orbital, as between the atoms. Most metals' empty p shells aren't projected on, so their neighbours' counts and shares take in part of that weight.", "The d shell of Sm is wide enough to take in part of the neighbours' states, so its weight in the filled states can be too high.", "The remaining notes are on the crystal's structure and ground state.", "Sm is calculated as trivalent, with its 4f electrons held in the core, so their moment and levels are left out. Its PAW file is pslibrary's, regenerated with an added f projector that was set by agreement with VASP."], "caution": "The crystal's structure or ground state is in some doubt; see the notes after the results.", "structure": {"cell": {"a": 5.054}, "sites": [["Sm", "4a", 0, 0, 0], ["N", "4b", 0.5, 0.5, 0.5]], "relaxed_in": "r²SCAN", "starting_structure": "a measured one from the Crystallography Open Database"}, "values": {"filled_shells": {"Sm 5d": {"electrons_per_atom": 1.5, "centre_eV": -1.83, "lower_mark_eV": -3.0, "upper_mark_eV": -0.9}, "N 2p": {"electrons_per_atom": 4.1, "centre_eV": -1.63, "lower_mark_eV": -2.8, "upper_mark_eV": -0.7}}, "shares_within_0.3_eV_of_the_valence_band_top_percent": {"N 2p": 91, "Sm 5d": 6, "the rest": 4}, "shares_within_0.3_eV_of_the_conduction_band_bottom_percent": {"Sm 5d": 86, "N 2p": 13, "the rest": 1}, "shares_of_the_highest_filled_state_percent": {"N 2p": 97, "the rest": 3}, "shares_of_the_lowest_empty_state_percent": {"Sm 5d": 100}}, "ground_state": {"method": "r²SCAN", "program": "our DFT code", "energy_above_hull_meV_per_atom": 0, "magnetic_order_without_4f_moments": "none"}, "notes_on_the_results": {"notes": ["The remaining notes are on the crystal's structure and ground state.", "In r²SCAN, a gap as narrow as this crystal's is often half the real one, or less."]}, "run_times": {"this_property": ["Our DFT code, r²SCAN single point with density of states (2 atoms, 10×10×10 k-mesh, 19×19×19 k-mesh for the density of states): 2 s on 4 vCPUs (AMD EPYC)."]}}